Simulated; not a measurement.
{"material": "amorphous Ge₁₁Se₈₉", "family": "selector and phase-change alloys", "design": {"base": "Se", "second": "Ge", "second_percent": 11, "third": null, "third_percent": 0, "fourth": null, "fourth_percent": 0}, "nominal_atomic_percent": {"Ge": 11.0, "Se": 89.0}, "method": "One cell of this glass, which learned potentials quenched from the melt and DFT then relaxed. One cell's values scatter about the glass's. The melts were cooled under a load, which was chosen to bring six trial glasses near their measured densities. So fast a quench leaves more disorder than a real glass has, and the composition may really crystallise or unmix. VASP then calculated the cells in r²SCAN+rVV10 at one k-point, without spin. A cell counts as relaxed if no force is over 0.15 eV/Å. A learned potential proposes how the ions follow a strain or a field, and directions in which it slides are pinned. That can leave one cell's modulus a fifth too high. The moduli are Voigt's averages, an upper bound. Neighbours are counted within 0.4 Å of the sum of their covalent radii but not across four-membered rings, and their means are over the atoms. The mean bond length averages each kind of bond's median. The formation energy is from the elements' crystals and molecules, whose runs had their own cutoff and k-meshes, with no correction. The electrons' responses are plain r²SCAN's. The spectrum is of independent electrons on a finer mesh, with the empty bands raised by HSE06's shift. Tauc's line is fitted where α is 100,000 to 400,000 per cm. The index is at 1550 nm, from that spectrum alone. The index leaves out the defects' absorption, below the Tauc gap or under 0.25 eV in r²SCAN. A nearly gapless cell's index can be a fifth from the others'.", "check_against_measurements": {"summary": "Against measurements on chalcogenide films and glasses, this method's mean error, and its root-mean-square error in a change, were: density 3% low and 4% (32 cases, and 1 with no value); Young's modulus 14% low and 20% (32 cases); index 7% high and 11% (18 cases); dielectric constant κ 4% high and 24% (8 cases, and 2 with no value); Tauc gap 22% low and 29% (27 cases). Over amorphous materials of all sorts, they were 1% high and 2% for 50 bond lengths, and 1% high and 13% for 53 coordination numbers. Between like materials the Tauc gap did no better than predicting no change. There were too few cases to judge dielectric constant κ. No formation energy or thermal conductivity was compared.", "properties": {"density": {"bar": "met", "least_change_taken_as_resolved": "10%"}, "Young's modulus": {"bar": "missed, with an error in a change of 20%, against a bar of 13% and 44% for predicting no change", "least_change_taken_as_resolved": "22%"}, "refractive index": {"bar": "missed, with an error in a change of 11%, against a bar of 3.5% and 22% for predicting no change", "least_change_taken_as_resolved": "13%"}, "mean bond length": {"bar": "missed, with an error in a change of 2.7% among films, against a bar of 2% and 22% for predicting no change", "least_change_taken_as_resolved": "4%"}, "mean coordination number": {"bar": "missed, with an error in a change of 13% (15% among films), against a bar of 10% and 69% for predicting no change", "least_change_taken_as_resolved": "17%"}}, "failed": {"Tauc gap, between like materials": "an error in a change of 29%, against a bar of 9% and 24% for predicting no change"}}, "atoms_in_the_cell": {"Ge": 11, "Se": 89}, "density_g_per_cm3": 4.185, "youngs_modulus_gpa": 10.529, "mean_coordination": 2.22, "mean_bond_length_angstrom": 2.368, "formation_energy_ev_per_atom": -0.022, "bulk_modulus_gpa": 10.028, "shear_modulus_gpa": 3.973, "failures": [], "structure_from_the_learned_potential": {"cubic_cell_side_angstrom": 14.502, "positions_angstrom": {"Ge": [[9.672, 9.524, 1.762], [4.985, 5.216, 5.493], [5.121, 11.958, 1.128], [6.517, 14.37, 7.621], [4.082, 6.305, 14.372], [11.963, 1.562, 4.97], [5.53, 2.7, 7.79], [7.26, 10.97, 7.956], [2.381, 12.852, 2.21], [13.109, 14.021, 7.81], [11.472, 12.777, 5.041]], "Se": [[12.908, 3.633, 4.338], [3.882, 3.045, 13.265], [6.833, 1.255, 12.005], [4.29, 12.362, 11.227], [0.322, 11.737, 1.919], [0.697, 8.457, 10.727], [7.223, 12.92, 1.759], [11.676, 5.134, 8.521], [5.771, 4.796, 8.902], [13.535, 10.188, 13.32], [0.396, 3.764, 10.78], [1.775, 6.873, 9.353], [3.365, 1.841, 2.656], [3.821, 10.306, 10.276], [5.554, 1.38, 3.424], [13.069, 8.072, 1.798], [2.557, 9.138, 11.954], [13.133, 14.195, 4.121], [8.924, 10.654, 6.276], [2.305, 5.179, 10.881], [10.793, 13.918, 13.963], [7.608, 3.704, 3.641], [9.295, 13.779, 4.858], [13.407, 4.111, 0.503], [10.525, 8.286, 10.777], [0.189, 2.628, 1.696], [9.887, 4.621, 0.941], [9.581, 4.913, 3.27], [2.483, 8.392, 2.403], [7.598, 1.862, 6.96], [13.044, 13.496, 13.746], [6.789, 0.691, 1.53], [0.491, 4.329, 7.392], [5.447, 10.257, 14.009], [7.803, 7.131, 0.263], [5.124, 6.94, 12.304], [10.354, 2.423, 11.95], [8.991, 9.1, 14.053], [5.459, 3.132, 11.572], [3.964, 11.287, 3.107], [5.697, 13.18, 5.735], [4.092, 3.059, 5.94], [9.147, 8.07, 8.881], [11.876, 1.487, 7.332], [1.0, 13.964, 10.522], [0.539, 9.863, 5.276], [4.668, 7.969, 1.542], [0.56, 3.379, 5.295], [10.93, 7.708, 2.667], [8.393, 2.22, 13.393], [3.543, 13.492, 0.255], [9.876, 1.336, 3.844], [0.848, 14.005, 6.946], [8.086, 8.808, 5.085], [9.487, 11.378, 11.636], [4.717, 0.781, 8.892], [1.213, 1.401, 14.408], [13.898, 7.856, 5.269], [1.712, 6.227, 14.209], [2.095, 9.575, 7.024], [9.453, 2.578, 9.832], [13.023, 7.921, 13.983], [5.073, 11.366, 7.109], [11.879, 12.082, 7.264], [11.043, 11.444, 1.829], [13.163, 13.764, 10.193], [2.024, 0.222, 3.667], [1.678, 12.654, 8.684], [9.512, 4.89, 9.455], [11.984, 8.347, 6.656], [11.375, 2.869, 0.682], [7.263, 6.038, 12.809], [11.468, 10.394, 10.636], [6.23, 11.909, 12.485], [7.575, 9.605, 2.953], [11.173, 6.184, 6.478], [3.991, 8.647, 6.034], [13.968, 1.063, 12.949], [6.788, 5.674, 6.973], [1.648, 6.243, 2.08], [9.907, 13.65, 11.776], [7.076, 9.064, 9.396], [7.921, 13.013, 8.967], [6.019, 5.456, 3.358], [3.021, 6.469, 5.767], [1.025, 10.696, 14.341], [0.822, 2.451, 8.918], [4.854, 4.168, 0.605], [11.76, 10.724, 3.967]]}}, "structure_relaxed_by_dft": {"cubic_cell_side_angstrom": 14.59, "positions_angstrom": {"Ge": [[9.743, 9.7, 1.829], [4.929, 5.24, 5.533], [5.159, 12.1, 1.123], [6.457, 14.447, 7.738], [4.164, 6.324, 14.454], [11.995, 1.609, 5.031], [5.511, 2.725, 7.86], [7.262, 11.028, 7.979], [2.415, 12.969, 2.237], [13.237, 14.079, 7.842], [11.562, 12.885, 5.084]], "Se": [[12.871, 3.704, 4.361], [4.12, 3.118, 13.261], [7.054, 1.24, 12.177], [4.318, 12.502, 11.391], [0.377, 11.836, 1.914], [0.789, 8.55, 10.798], [7.245, 13.136, 1.72], [11.654, 5.083, 8.561], [5.777, 4.81, 8.98], [13.618, 10.234, 13.517], [0.378, 3.804, 10.796], [1.805, 6.926, 9.422], [3.367, 1.874, 2.673], [3.802, 10.521, 10.3], [5.545, 1.424, 3.47], [13.106, 8.123, 1.959], [2.644, 9.283, 12.01], [13.189, 14.345, 4.158], [9.0, 10.686, 6.38], [2.312, 5.177, 10.902], [11.004, 13.815, 13.868], [7.647, 3.714, 3.779], [9.368, 13.846, 4.952], [13.424, 4.166, 0.536], [10.338, 8.161, 10.807], [0.123, 2.645, 1.716], [9.899, 4.659, 1.114], [9.641, 4.897, 3.475], [2.475, 8.411, 2.34], [7.557, 1.832, 7.006], [13.287, 13.496, 13.689], [6.721, 0.806, 1.516], [0.385, 4.446, 7.394], [5.474, 10.354, 14.123], [7.873, 7.361, 0.35], [5.269, 6.949, 12.399], [10.603, 2.218, 11.873], [9.067, 9.318, 14.184], [5.857, 3.238, 11.718], [4.021, 11.405, 3.105], [5.657, 13.301, 5.808], [4.056, 3.079, 6.006], [8.943, 7.977, 8.916], [11.996, 1.479, 7.395], [1.124, 14.029, 10.451], [0.444, 9.799, 5.351], [4.695, 7.985, 1.573], [0.476, 3.555, 5.258], [10.89, 7.79, 2.668], [8.742, 2.118, 13.472], [3.564, 13.644, 0.276], [9.89, 1.322, 3.925], [0.855, 14.049, 6.9], [8.121, 8.902, 5.106], [9.584, 11.345, 11.467], [4.674, 0.835, 9.009], [1.228, 1.532, 14.496], [13.913, 7.78, 5.431], [1.8, 6.218, 14.224], [2.076, 9.596, 7.061], [9.507, 2.474, 9.865], [13.27, 7.977, 14.229], [5.102, 11.379, 7.049], [11.969, 12.153, 7.307], [11.186, 11.577, 1.867], [13.367, 13.751, 10.221], [2.026, 0.256, 3.696], [1.77, 12.719, 8.619], [9.503, 4.803, 9.547], [11.948, 8.318, 6.75], [11.383, 2.932, 0.744], [7.406, 6.14, 13.037], [11.496, 10.154, 10.583], [6.289, 11.924, 12.532], [7.638, 9.829, 3.026], [11.055, 6.199, 6.563], [3.923, 8.681, 5.959], [14.15, 1.034, 12.984], [6.702, 5.753, 7.021], [1.647, 6.268, 2.009], [10.178, 13.578, 11.649], [6.982, 9.16, 9.462], [7.82, 13.064, 9.096], [6.039, 5.443, 3.42], [2.958, 6.512, 5.673], [1.077, 10.877, 14.37], [0.763, 2.559, 8.884], [4.949, 4.181, 0.622], [11.932, 10.847, 3.986]]}}, "run_times": ["melt and quench on a learned NEP in LAMMPS, and an anneal on PET-MAD-S 1.6, 6 runs (100 atoms): 1,148 to 1,485 s each on 4 vCPUs (AMD EPYC).", "r²SCAN+rVV10 relaxation in VASP, 6 runs (100 atoms): 592 to 1,341 s each on 16 vCPUs (AMD EPYC).", "r²SCAN response to a field in VASP, with no result, 2 runs: 82 to 373 s each on 16 vCPUs (AMD EPYC, Intel Xeon).", "r²SCAN+rVV10 elastic constants in VASP, 6 runs (100 atoms): 855 to 1,329 s each on 16 vCPUs (AMD EPYC, Intel Xeon).", "HSE06 levels in VASP, 4 runs (100 atoms): 203 to 1,436 s each on 16 vCPUs (AMD EPYC, Intel Xeon).", "r²SCAN optical spectrum in VASP, 4 runs (100 atoms): 618 to 1,556 s each on 16 vCPUs (AMD EPYC, Intel Xeon).", "r²SCAN response to a field in VASP, 2 runs (100 atoms): 1,464 to 2,123 s each on 16 vCPUs (AMD EPYC).", "r²SCAN+rVV10 force constants in VASP, 2 runs (100 atoms): 403 to 810 s each on 16 vCPUs (AMD EPYC)."]}